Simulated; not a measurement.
{"formula": "ZnBeTe2", "space_group": "Pmn2_1", "property": "quasiparticle band gap", "method": {"name": "G₀W₀ from r²SCAN, without phonons or spin–orbit coupling, but for the values that name the coupling", "program": "dft", "known_error": "In our tests on 16 semiconductors with heavy atoms, none an oxide, G₀W₀ from r²SCAN missed the measured band gap by 0.2 eV on average without spin–orbit coupling, and by 0.13 with it."}, "notes": ["For the gap with spin–orbit coupling, each band edge is moved as the coupling moves it in r²SCAN.", "The DFT code gives the quasiparticle levels, and our own scripts extrapolate them in plane waves and k-points and interpolate them onto a denser mesh of k-points."], "structure": {"cell": {"a": 4.134, "b": 8.298, "c": 5.859}, "sites": [["Zn", "2a", 0, 0.1342, 0], ["Be", "2a", 0, 0.6169, 0.0014], ["Te", "2a", 0, 0.3887, 0.2672], ["Te", "2a", 0, 0.8625, 0.229]], "relaxed_in": "r²SCAN+rVV10", "starting_structure": "a calculated one from the Alexandria database"}, "values": {"band_gap_eV": 3.02, "gap_type": "direct", "valence_top_at": "Γ", "conduction_bottom_at": "Γ", "least_direct_gap_eV": 3.02, "numerical_error_eV": 0.06, "quasiparticle_weight_at_valence_top": 0.79, "quasiparticle_weight_at_conduction_bottom": 0.81, "gap_between_the_same_states_in_r²SCAN_eV": 2.25, "gap_between_the_same_states_with_bare_exchange_eV": 7.7, "band_gap_with_spin_orbit_eV": 2.77, "least_direct_gap_with_spin_orbit_eV": 2.77}, "ground_state": {"method": "r²SCAN+rVV10", "program": "dft", "energy_above_hull_meV_per_atom": 13, "band_gap_eV": 2.2, "band_gap_with_spin_orbit_eV": 1.95, "magnetic_order": "none"}, "notes_on_the_results": {"notes": ["G₀W₀ starts from r²SCAN without rVV10, whose gap on this structure is 2.25 eV.", "On 32 k-points, with the screening and the empty bands cut off at 100 eV, G₀W₀'s gap is an unconverged 2.80 eV. Extrapolating the mesh, from 16 and 32 points, changes that by +0.02 eV. Extrapolating the basis, by runs with harder PAW files and cutoffs of up to 260 eV on a coarser mesh, and by a remainder that is fitted to higher cutoffs in small cells, changes it by +0.19 eV. The numerical error is about ±0.06 eV, mostly from the basis."]}, "run_times": {"this_property": ["G₀W₀@r²SCAN quasiparticle energies with their ground state, 5 runs (8 atoms): from 19 s (4 k-points, 502 bands, 100 eV screening cutoff) to 2.7 min (32 k-points, 502 bands, 100 eV screening cutoff) on 4 vCPUs (Intel Xeon), summing to 6.7 min.", "G₀W₀@r²SCAN quasiparticle energies with their ground state (8 atoms, 4 k-points, 1,969 bands, 260 eV screening cutoff): 47 s on 16 vCPUs (Intel Xeon).", "r²SCAN+rVV10 single point with band energies (8 atoms, 48 k-points, bands at 7 k-points): 12 s on 4 vCPUs (Intel Xeon).", "r²SCAN single point, 2 runs (8 atoms): 7 s (48 k-points) and 15 s (210 k-points) on 4 vCPUs (AMD EPYC).", "r²SCAN single point with band energies, 2 runs (8 atoms, 48 k-points): 13 s (bands at 18 k-points) and 26 s (bands at 87 k-points) on 4 vCPUs (AMD EPYC).", "r²SCAN+SOC single point with band energies (8 atoms, 48 k-points, with a search for the band edges over many further k-points): 21 s on 16 vCPUs (Intel Xeon).", "Together these used 50 vCPU-minutes."]}}